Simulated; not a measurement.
{"formula": "C20H18O", "space_group": "P-1", "property": "relaxed structure and formation energy", "method": {"name": "r²SCAN+rVV10", "program": "dft", "known_error": "On molecular and organic crystals with hydrogen in our tests, none with a Hubbard U, it put 14 formation energies 0.1 eV per atom below their measured enthalpies, and made volumes 5% too small, on average. Its competing phases and elements may have used any of our builds. Put on one zero, their energies agreed within 0.13 meV per atom in nine of ten, but about one magnetic run in fifty ended in another state."}, "notes": ["The hull is built from a list of measured and predicted phases of these elements, in the same method. Most of those were relaxed by a learned potential and then loosely by DFT, which in a few left the potential's cell as it was.", "The formation energy leaves out zero-point energy, which matters with so much hydrogen.", "The cohesive energy is relative to free atoms, and not to free molecules.", "An organic compound can lie far above the hull and still keep, since its bonds change only over high barriers.", "The groups are judged by their atoms' distances, and leave out bonds to metals.", "A label such as C1 counts that element's sites, in the structure's order.", "The formation energy is relative to graphite, H₂ molecules and O₂ molecules.", "Our list of phases has no other structure of this formula, so none was compared.", "In a crystal of molecules, the gap in r²SCAN+rVV10 was typically 35 to 45% narrower than by G₀W₀ in our tests."], "values": {"formation_energy_eV_per_atom": -0.067, "energy_above_hull_meV_per_atom": 147, "cohesive_energy_eV_per_atom": 5.17, "band_gap_eV": 2.5, "gap_is_direct": false, "least_direct_gap_eV": 2.58, "density_g_per_cm3": 1.35, "volume_Å3_per_atom": 8.63, "magnetic_order": "none", "covalent_groups_of_non_metals_per_formula_unit": {"C20H18O": 1}, "dimensions_of_bonding": 0, "is_polar": false, "nearest_neighbours_Å": {"C–H": 1.08, "C–O": 1.22, "C–C": 1.35}, "neighbours": {"C1, C3, C6, C7, C12, C14 and C17": "3 C at 1.35 to 1.51 Å", "C2, C9, C13, C15, C18, C19 and C20": "1 H at 1.08 to 1.09 Å and 2 C at 1.35 to 1.49 Å (C–C–C 111 to 123°)", "C4": "1 O at 1.22 Å and 2 C at 1.47 and 1.55 Å", "C5 and C10": "3 H at 1.09 to 1.10 Å and 1 C at 1.50 Å", "C8": "1 H at 1.09 Å and 3 C (1 at 1.51, 1 at 1.53 and 1 at 1.55 Å)", "C11 and C16": "2 H at 1.09 to 1.10 Å (106 to 107° apart) and 2 C at 1.49 to 1.53 Å (C–C–C 103 to 105°)", "H1, H2, H3, H4, H5, H6, H7, H8, H9, H10, H11, H12, H13, H14, H15, H16, H17 and H18": "1 C at 1.08 to 1.10 Å", "O": "1 C at 1.22 Å"}, "lowest_mixture_of_other_formulas": [{"formula": "CH4", "space_group": "I-43m", "share_of_atoms": 0.513, "formation_energy_eV_per_atom": -0.258, "structure_is_from": "the Materials Project"}, {"formula": "C", "share_of_atoms": 0.41}, {"formula": "H2O", "space_group": "R-3", "share_of_atoms": 0.077, "formation_energy_eV_per_atom": -1.067, "structure_is_from": "the Materials Project"}], "energy_above_that_mixture_meV_per_atom": 147}, "structure": {"cell": {"a": 7.838, "b": 9.518, "c": 9.821, "alpha": 109.35, "beta": 101.65, "gamma": 92.06}, "sites": [["C", "2i", 0.0106, 0.013, 0.2717], ["C", "2i", 0.0501, 0.7873, 0.5179], ["C", "2i", 0.0619, 0.1166, 0.4176], ["C", "2i", 0.0954, 0.6612, 0.139], ["C", "2i", 0.1007, 0.4092, 0.281], ["C", "2i", 0.1578, 0.9916, 0.8144], ["C", "2i", 0.162, 0.9305, 0.2398], ["C", "2i", 0.1646, 0.797, 0.1047], ["C", "2i", 0.2174, 0.7922, 0.6019], ["C", "2i", 0.2227, 0.0966, 0.971], ["C", "2i", 0.2485, 0.1051, 0.4818], ["C", "2i", 0.2481, 0.5892, 0.1859], ["C", "2i", 0.2682, 0.8916, 0.7473], ["C", "2i", 0.2569, 0.4769, 0.2494], ["C", "2i", 0.2974, 0.984, 0.3595], ["C", "2i", 0.35, 0.7648, 0.0845], ["C", "2i", 0.3959, 0.6501, 0.1567], ["C", "2i", 0.4301, 0.5067, 0.7417], ["C", "2i", 0.422, 0.4313, 0.2857], ["C", "2i", 0.4416, 0.3979, 0.8083], ["H", "2i", 0.0076, 0.7103, 0.4048], ["H", "2i", -0.021, 0.4207, 0.2113], ["H", "2i", 0.079, 0.8046, 0.0059], ["H", "2i", 0.1105, 0.2913, 0.2661], ["H", "2i", 0.0931, 0.4646, 0.3964], ["H", "2i", 0.1441, 0.0781, 0.045], ["H", "2i", 0.2196, 0.2136, 0.9786], ["H", "2i", 0.2618, 0.0768, 0.5828], ["H", "2i", 0.3088, 0.7189, 0.5535], ["H", "2i", 0.3038, 0.5447, 0.7109], ["H", "2i", 0.3312, 0.2118, 0.5147], ["H", "2i", 0.3571, 0.0803, 0.0144], ["H", "2i", 0.3498, 0.7174, 0.9665], ["H", "2i", 0.3261, 0.3528, 0.8313], ["H", "2i", 0.3989, 0.8925, 0.8112], ["H", "2i", 0.4246, 0.943, 0.3689], ["H", "2i", 0.4448, 0.8649, 0.132], ["H", "2i", 0.4341, 0.3448, 0.3355], ["O", "2i", 0.0582, 0.3724, 0.8675]], "relaxed_in": "r²SCAN+rVV10", "before_relaxation": {"source": "a measured one from the Crystallography Open Database", "space_group": "P-1", "cell": {"a": 7.952, "b": 9.721, "c": 9.932, "alpha": 109.06, "beta": 102.13, "gamma": 92.43}, "sites": [["C", "2i", 0.0117, 0.007, 0.2679], ["C", "2i", 0.0475, 0.7949, 0.528], ["C", "2i", 0.0631, 0.1099, 0.4106], ["C", "2i", 0.0993, 0.6588, 0.1451], ["C", "2i", 0.1166, 0.4164, 0.2933], ["C", "2i", 0.1558, 0.9997, 0.8192], ["C", "2i", 0.1614, 0.9244, 0.2386], ["C", "2i", 0.1622, 0.791, 0.1078], ["C", "2i", 0.2131, 0.8021, 0.6127], ["C", "2i", 0.2209, 0.1038, 0.9736], ["C", "2i", 0.248, 0.1001, 0.4759], ["C", "2i", 0.2537, 0.5901, 0.1905], ["C", "2i", 0.2643, 0.9006, 0.7546], ["C", "2i", 0.2677, 0.4823, 0.257], ["C", "2i", 0.2949, 0.9791, 0.3572], ["C", "2i", 0.3456, 0.7615, 0.0857], ["C", "2i", 0.3953, 0.6499, 0.1579], ["C", "2i", 0.4254, 0.5002, 0.7418], ["C", "2i", 0.4324, 0.44, 0.2903], ["C", "2i", 0.442, 0.3958, 0.8093], ["H", "2i", 0.013, 0.727, 0.432], ["H", "2i", 0.014, 0.457, 0.2615], ["H", "2i", 0.082, 0.793, 0.019], ["H", "2i", 0.1002, 0.3121, 0.2443], ["H", "2i", 0.1389, 0.4379, 0.3973], ["H", "2i", 0.1486, 0.0858, 0.0338], ["H", "2i", 0.218, 0.2028, 0.9749], ["H", "2i", 0.258, 0.077, 0.566], ["H", "2i", 0.301, 0.744, 0.576], ["H", "2i", 0.305, 0.533, 0.708], ["H", "2i", 0.319, 0.196, 0.505], ["H", "2i", 0.3378, 0.0893, 0.0111], ["H", "2i", 0.342, 0.715, 0.979], ["H", "2i", 0.344, 0.353, 0.827], ["H", "2i", 0.384, 0.905, 0.815], ["H", "2i", 0.408, 0.939, 0.368], ["H", "2i", 0.432, 0.85, 0.129], ["H", "2i", 0.448, 0.369, 0.34], ["O", "2i", 0.0513, 0.3765, 0.8589]]}}, "measured": ["Measured at an unlisted temperature: a = 7.952 Å, b = 9.721 Å, c = 9.932 Å, α = 109.06°, β = 102.13° and γ = 92.43° (Ahmad et al., RSC Advances, 2014; COD 7235565). The relaxed volume is 4.5% smaller. In the measured cell, the relaxed fractional coordinates put every atom but H within 0.16 Å of its measured place, and every H within 0.52 Å. A measured place of H is often rough, above all where it was found with X-rays, which hardly see H and put it too near the atom that it is bonded to."], "notes_on_the_results": {"notes": ["DFT reaches this structure both by itself and after a learned potential has taken the relaxation's first steps. No distortion of lower symmetry was looked for, except any that an order of spins or orbitals brings, so the crystal may be unstable against one.", "The strongest bonds, judged by their lengths, form separate C₂₀H₁₈O groups, and the shortest contact between those is H–O at 2.20 Å. Between atoms other than H it is C–O at 3.09 Å.", "No moments survive from a start with parallel spins.", "The band gap is indirect, from Γ to the zone-boundary point k = (0.5, 0, −0.5). The least direct gap lies at the zone-boundary point k = (0.5, −0.5, 0). Here k is in the reciprocal axes of the conventional cell."]}, "run_times": {"relaxation_and_ground_state": ["The learned potential PET-MAD, first guess at the structure, which DFT may not use (78 atoms): 38 s on 4 vCPUs (Intel Xeon).", "r²SCAN+rVV10 single point, 2 runs (78 atoms, 18 k-points, spin-polarised): 16 to 18 s each on 16 vCPUs.", "r²SCAN+rVV10 relaxation, 3 runs (78 atoms): from 21 s (12 k-points, 11 steps) to 50 s (18 k-points, 15 steps) on 16 vCPUs, summing to 1.8 min.", "r²SCAN+rVV10 single point with band energies, 2 runs (78 atoms, 18 k-points): 18 s (bands at 51 k-points) and 25 s (bands at 77 k-points) on 16 vCPUs (AMD EPYC).", "Together these used 51 vCPU-minutes."]}}